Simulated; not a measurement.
{"formula": "La3Mg3In8", "space_group": "Immm", "property": "orbital make-up of the electronic states", "method": {"name": "r²SCAN, with Löwdin's projections of the states", "program": "our DFT code", "known_error": "In our tests on 61 crystals, our DFT code and VASP agreed within 0.05 eV on a centre and 1 point on a share nine times in ten, but another choice of orbitals often changes a share by 10 to 60% of itself, and typically moves a centre by 0.1 eV, or by 0.3 for an early metal's d and 0.7 for a metal's p."}, "notes": ["Our DFT code projects the states on free atoms' orbitals, made orthogonal by Löwdin's method, and our own script averages over energy, so counts and shares are approximate.", "A shell's centre is the mean energy of the middle 80% of its filled states, over all its element's atoms, and its marks are the means around their 10% and 90% points. Its count includes its share of the bonds, so a formally empty shell has one too.", "Energies are from the Fermi level, and states are counted down to −12 eV, or −17 for La 5d, In 5s and In 5p. A shell may have gaps between its marks, so its centre is a mean and needn't be a level. Weight in a distant band can pull a mark far out, and the centre too.", "Densities of states are of both spins, and are converged to about 5%, except beside narrow peaks and in dips. Those at the Fermi level are averaged over about 0.1 eV, so beside a steep edge they take in its tail.", "The rest of the states lies in shells that aren't named, such as most elements' outer s, or in no orbital, as between the atoms. Most metals' empty p shells aren't projected on, so their neighbours' counts and shares take in part of that weight.", "The d shell of La is wide enough to take in part of the neighbours' states, so its weight in the filled states and at the Fermi level can be too high.", "The f shell of La is empty in the free atom, so its count is mixed in from other states, and its weight in the filled states and at the Fermi level depends much on the projection.", "These states are calculated without spin–orbit coupling, which would split In 5p."], "values": {"filled_shells": {"La 5d": {"electrons_per_atom": 2.3, "centre_eV": -1.93, "lower_mark_eV": -5.9, "upper_mark_eV": -0.2}, "La 4f": {"electrons_per_atom": 0.1, "centre_eV": -1.3, "lower_mark_eV": -3.9, "upper_mark_eV": -0.2}, "In 5s": {"electrons_per_atom": 1.1, "centre_eV": -5.97, "lower_mark_eV": -8.3, "upper_mark_eV": -2.4}, "In 5p": {"electrons_per_atom": 2.3, "centre_eV": -2.75, "lower_mark_eV": -6.6, "upper_mark_eV": -0.8}}, "states_at_the_fermi_level_per_eV_per_atom": 0.37, "mean_states_per_eV_per_atom_in_ranges_from_the_fermi_level": {"−1.5 to 0 eV": 0.46, "−0.3 to 0 eV": 0.48, "0 to 0.3 eV": 0.36, "0 to 1.5 eV": 0.72}, "shares_at_the_fermi_level_percent": {"La 5d": 44, "In 5p": 35, "In 5s": 6, "La 4f": 5, "the rest": 11}, "states_at_the_fermi_level_per_eV_per_atom_of_its_element": {"La 5d": 0.74, "La 4f": 0.085, "In 5s": 0.039, "In 5p": 0.22}}, "structure": {"cell": {"a": 4.763, "b": 10.773, "c": 14.348}, "sites": [["La", "2a", 0, 0, 0], ["La", "4i", 0, 0, 0.2989], ["Mg", "2d", 0.5, 0, 0.5], ["Mg", "4h", 0, 0.1913, 0.5], ["In", "8l", 0, 0.2884, 0.1386], ["In", "8l", 0, 0.3668, 0.3452]], "relaxed_in": "r²SCAN", "starting_structure": "a calculated one from the Alexandria database"}, "ground_state": {"method": "r²SCAN", "program": "our DFT code", "energy_above_hull_meV_per_atom": 5, "magnetic_order": "none"}, "notes_on_the_results": {"notes": ["Within 1.5 eV of the Fermi level the density of states, per eV and atom and averaged over about 0.1 eV, is highest (2.12) at the upper end of that range. Within 1.5 eV of the Fermi level it is lowest (0.31) at −0.80 eV."]}, "run_times": {"this_property": ["Our DFT code, r²SCAN single point with density of states (14 atoms, 8×8×8 k-mesh, 15×15×15 k-mesh for the density of states): 2.1 min on 16 vCPUs (AMD EPYC)."]}}